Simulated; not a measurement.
{"formula": "Sr2MgCu2", "space_group": "Immm", "property": "magnetic ground state among collinear orders", "method": {"name": "r²SCAN", "program": "dft", "known_error": "On metals with no moment on V to Ni or in an f shell in our tests, it told rightly whether a magnet has a net moment or is an antiferromagnet in 4 of 7, gave moments to 7 of 18 that have no magnetic order, and made weak magnets' moments several times too large. Its competing phases and elements may have used any of our builds. Put on one zero, their energies agreed within 0.13 meV per atom in nine of ten, but about one magnetic run in fifty ended in another state."}, "notes": ["The polarisation is averaged over about 0.1 eV."], "caution": "Some of these results are doubtful; see the notes after them.", "values": {"magnetic_order": "ferromagnetic", "kind_of_order_is_decided_in_this_method": false, "net_moment_μB_per_formula_unit": 0.3, "magnetisation_T": 0.026, "spin_polarisation_at_fermi_level_percent": 11, "list_of_orders": [{"order": "parallel spins", "energy_meV_per_magnetic_atom": 0}, {"order": "no moments", "energy_meV_per_magnetic_atom": 2.6}]}, "structure": {"cell": {"a": 4.429, "b": 6.276, "c": 9.54}, "sites": [["Sr", "4i", 0, 0, 0.2965], ["Mg", "2b", 0, 0.5, 0.5], ["Cu", "4g", 0, 0.2981, 0]], "relaxed_in": "r²SCAN", "starting_structure": "a calculated one from the Alexandria database"}, "ground_state": {"method": "r²SCAN", "program": "dft", "energy_above_hull_meV_per_atom": 69}, "notes_on_the_results": {"notes": ["By their coarse meshes of k-points, the list's energies can be several meV off.", "The magnetic order is undecided, since no order with opposed spins was tried. The values are for parallel spins. The moment lies between the atoms. DFT often gives a metal weak moments that the real one lacks, so this one's may not be real.", "This is the lowest state found from two collinear starts. The list's distances and energies, per Sr or Mg atom, are from rougher runs with fewer k-points, on the structure relaxed from parallel spins. With the two compared states relaxed and with the full k-points, the best other state lies 2.4 meV per Sr or Mg atom higher. Most of the moment lies outside the spheres of the atoms that count as magnetic, so these energies aren't couplings between those atoms' spins."]}}